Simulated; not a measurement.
{"formula": "TaAt4", "space_group": "C2/m", "property": "electric field gradients and quadrupole couplings", "method": {"name": "r²SCAN+rVV10", "program": "dft", "known_error": "In our tests on 74 crystals, 83 quadrupole couplings of various elements lay typically 10% from the measured ones, and within 25% four times in five, though small ones can be far off."}, "notes": ["The gradients are for atoms at rest. Vzz is the tensor's principal value of largest size. A coupling is the size of eQVzz/h, for the isotope's tabulated quadrupole moment Q (Stone, IAEA, INDC(NDS)-0833, 2021). A site's number counts its element's sites in the structure's order.", "Spin–orbit coupling is left out, which can move the gradients at and beside Ta and At. In our tests it moved some heavy elements' by next to nothing, and Bi's in Bi₂Se₃ by over half.", "We haven't compared a gradient at At1, At2 and At3 with measurement, so the known error doesn't cover it.", "The remaining notes are on the crystal's structure and ground state.", "Nearly all the compounds of At from which the hull is built are copies of like elements' compounds, so a missing competing phase is likelier than usual.", "Spin–orbit coupling, left out unless a result names it, is strong in At. In our r²SCAN tests it raised four astatides' formation energies by 0.2 eV per At atom, lowered KAtF₄'s by as much, and narrowed the astatides' gaps by up to 0.9 eV.", "With spin–orbit coupling a gap in r²SCAN+rVV10 is usually too narrow, so it needn't be nearer the real one than the gap without."], "caution": "The crystal's structure or ground state is in some doubt; see the notes after the results.", "structure": {"cell": {"a": 13.665, "b": 7.881, "c": 9.636, "beta": 131.35}, "sites": [["Ta", "4g", 0, 0.2071, 0], ["At", "4i", 0.2238, 0, 0.1776], ["At", "4i", 0.3108, 0, 0.8476], ["At", "8j", 0.0367, 0.2439, 0.3214]], "relaxed_in": "r²SCAN+rVV10", "starting_structure": "a guess, made by putting other elements into another crystal's structure, with its cell estimated from like compounds, by learned potentials and a fit to DFT's volumes"}, "values": {"sites": {"Ta": {"Vzz_1e21_V_per_m2": -5.54, "asymmetry": 0.75, "Vzz_axis": "along b", "isotope": "181Ta", "quadrupole_coupling_size_MHz": 425, "highest_NQR_line_MHz": 85.6}, "At1": {"Vzz_1e21_V_per_m2": -56.7, "asymmetry": 0.22}, "At2": {"Vzz_1e21_V_per_m2": -85.8, "asymmetry": 0.47}, "At3": {"Vzz_1e21_V_per_m2": 57.7, "asymmetry": 0.3}}}, "ground_state": {"method": "r²SCAN+rVV10", "program": "dft", "energy_above_hull_meV_per_atom": 26, "magnetic_order": "none"}, "notes_on_the_results": {"notes": ["By Löwdin's projections, Ta's d orbitals hold 3.86 electrons, and dxy + dx²−y² − (dxz + dyz)/2 − dz² is −0.29, with z along the axis of Vzz. These counts move charge from anions to cations, so they compare only between sites with like neighbours, and to about 0.03 electron. A positive imbalance makes Vzz more positive, but uneven p orbitals, which aren't counted, often outweigh it.", "The remaining notes are on the crystal's structure and ground state.", "Another structure of this formula, one built by analogy with a form of TaI₄, in space group P-1, lies 12 meV per atom below the crystal.", "In r²SCAN+rVV10, a gap as narrow as this crystal's is often half the real one, or less.", "Spin–orbit coupling takes the ground state's density of states at the Fermi level from 0.00 to 0.25 per eV per atom."]}, "run_times": {"this_property": ["r²SCAN+rVV10 single point with electric field gradients (10 atoms, 96 k-points): 19 s on 16 vCPUs (Intel Xeon).", "r²SCAN+rVV10 single point (10 atoms, 96 k-points): 34 s on 16 vCPUs (Intel Xeon).", "Together these used 14 vCPU-minutes."]}}